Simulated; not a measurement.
{"property": "energy of a planar fault", "host": "ZnTe", "host_structure": "zinc-blende", "fault": "coherent twin boundary on (1 1 1)", "condition": "−2% of biaxial strain", "series": ["The coherent twin boundary on (1 1 1) in zinc-blende ZnTe, by biaxial strain"], "definition": "The energy is the excess over the perfect crystal, for each unit of the fault's area. The twin is a rotated one, which keeps the crystal's polarity. The strain lies in the fault's plane, and the crystal is free along the normal.", "method": "r²SCAN, with plane waves and PAW, in a periodic cell of 40 atoms with no vacuum, and two boundaries in its 71 Å. The stacking defines the structure, so none was searched for. The atoms and the cell relaxed along the normal, keeping the threefold symmetry. The plane waves faded out smoothly about a cutoff of 360 eV, with Gaussian smearing of 0.01 eV, and energies are taken to zero width. It was relaxed on 6×6×1 k-points, and its energy is on 11×11×1. The DFT code's search for lower electronic states ran on each final structure, and included magnetic ones. HSE06, PBEsol and LDA repeated it as single points on r²SCAN's structures, at 300, 300 and 300 eV. The structures were scaled by 0.992 for PBEsol and 0.981 for LDA, which brings the pure host to that functional's own volume. HSE06 took the coarser mesh, and its energies add r²SCAN's change from that to the finer one. TASK gave band edges alone. There is no spin–orbit coupling, and no vibration or temperature. Neighbours are listed out to 3.23 Å, or to 1.22 times the nearest one's distance if that is more.", "known_errors": "Against measured intrinsic, I2 and single Shockley faults in 20 semiconductors, the median error was 10% (6 mJ/m²) in r²SCAN, 11% in HSE06, 18% in PBEsol and 29% in LDA. r²SCAN missed by a factor of 1.7 to 4.6 in ZnO, where it was low, and in GaN, InN, BeO, ZnS and ZnSe, where it was high. Other stackings' energies weren't checked. Cells half as long again moved 14 faults' energies by 1.2 mJ/m² (0.5%) on average, and at most by 9 (2.5%). The effect of strain or of carriers hasn't been checked against measurements.", "fault_energy_mJ_per_m2": {"r2SCAN": 7.3, "HSE06": 5.7, "PBEsol": 6.5, "LDA": 6.6}, "agreement": "The methods agree on the sign. They span 1.6, or 25% of their mean size.", "band_edges": {"about": "These are one-electron levels of the repeated cell, with no exciton. Each shift is from the perfect crystal's edge, aligned by the atoms' potentials midway between faults, and a narrowing over the gap means that the bands overlap. r²SCAN looked for the edges at the crystal's valleys and along lines of the plane's zone, and the other functionals took its best k-points, which are in the cell's first two reciprocal vectors. A share is a level's within 4 Å of a fault's middle, where 20% of the atoms lie. A level that the fault binds weakly or repels depends on the faults' spacing, and on the field that their steps of potential leave between them. A shift away from the gap comes from the repetition, and a lone fault has none. Against 12 measured falls of an exciton's energy at stacking faults, HSE06's narrowing had a median error of 23% (0.03 eV). It was within 15% for six of seven faults in 4H-SiC and 78% too large for the (4,1) fault, and 31 to 52% too small in GaN, ZnO and GaAs. Other boundaries' levels weren't checked. Cells half as long again moved five narrowings by 0.02 eV (14%) on average, and more than doubled 3C-SiC's, which is polar.", "HSE06": {"perfect_gap_eV": 2.285, "narrowing_eV": 0.002, "last_filled_level": {"shift_eV": 0.006, "share_near_a_fault": 0.24, "k_in_the_plane": [0.0, 0.0]}, "first_empty_level": {"shift_eV": 0.004, "share_near_a_fault": 0.18, "k_in_the_plane": [0.0, 0.0]}}, "r2SCAN": {"perfect_gap_eV": 1.837, "narrowing_eV": 0.0, "last_filled_level": {"shift_eV": 0.005, "share_near_a_fault": 0.24, "k_in_the_plane": [0.0, 0.0]}, "first_empty_level": {"shift_eV": 0.005, "share_near_a_fault": 0.18, "k_in_the_plane": [0.0, 0.0]}}, "TASK": {"perfect_gap_eV": 2.694, "narrowing_eV": 0.0, "last_filled_level": {"shift_eV": 0.004, "share_near_a_fault": 0.23, "k_in_the_plane": [0.0, 0.0]}, "first_empty_level": {"shift_eV": 0.005, "share_near_a_fault": 0.18, "k_in_the_plane": [0.0, 0.0]}}, "agreement_on_the_narrowing": "Every method is within 0.01 of zero."}, "rise_in_an_electron's_potential_energy_across_the_fault_towards_the_cation_face_eV": {"r2SCAN": -0.013, "HSE06": -0.01, "PBEsol": -0.015, "LDA": -0.018}, "at_the_fault_r2SCAN": {"energy_for_each_cell_of_the_plane_meV": 7.1, "area_of_that_cell_ang2": 15.55, "on_the_coarser_mesh_mJ_per_m2": 7.2, "expansion_along_the_normal_ang": 0.012, "layers_by_cubic_or_hexagonal_stacking": "ccccchccccccccchcccc", "nearest_inequivalent_atoms": [{"element": "Zn", "height_ang": -4.9, "stacking": "cubic", "neighbours_ang": "3 Te at 2.618, 1 Te at 2.640", "bader_charge_e": 0.6}, {"element": "Te", "height_ang": -2.26, "stacking": "cubic", "neighbours_ang": "3 Zn at 2.619, 1 Zn at 2.640", "bader_charge_e": -0.6}, {"element": "Zn", "height_ang": -1.32, "stacking": "hexagonal", "neighbours_ang": "3 Te at 2.619, 1 Te at 2.648", "bader_charge_e": 0.6}, {"element": "Te", "height_ang": 1.32, "stacking": "hexagonal", "neighbours_ang": "3 Zn at 2.619, 1 Zn at 2.648", "bader_charge_e": -0.6}, {"element": "Zn", "height_ang": 2.26, "stacking": "cubic", "neighbours_ang": "3 Te at 2.619, 1 Te at 2.638", "bader_charge_e": 0.6}, {"element": "Te", "height_ang": 4.9, "stacking": "cubic", "neighbours_ang": "3 Zn at 2.618, 1 Zn at 2.638", "bader_charge_e": -0.6}]}, "perfect_crystal_r2SCAN": {"space_group": "F-43m (216)", "unstrained_cell_to_which_the_indices_refer": {"a_ang": 6.114, "b_ang": 6.114, "c_ang": 6.114, "alpha": 90.0, "beta": 90.0, "gamma": 90.0}, "bulk_modulus_at_fixed_shape_and_sites_GPa": 50, "unstrained_gap_eV": 1.8, "stress_xx_yy_zz_GPa_tension_positive": [-2.3, -2.3, 0.0], "atoms": [{"element": "Te", "neighbours_ang": "3 Zn at 2.618, 1 Zn at 2.641", "bader_charge_e": -0.6}, {"element": "Zn", "neighbours_ang": "3 Te at 2.618, 1 Te at 2.641", "bader_charge_e": 0.6}]}, "structure_r2SCAN": {"space_group": "P6_3mc (186)", "cell_ang": [[4.237, 0.0, 0.0], [2.118, 3.669, 0.0], [0.0, 0.0, 71.463]], "atoms_ang": ["Zn 0.000 0.000 -0.011", "Te 0.000 0.000 2.629", "Zn 4.237 2.446 3.561", "Te 4.237 2.446 6.201", "Zn 2.118 1.223 7.133", "Te 2.118 1.223 9.773", "Zn 0.000 0.000 10.705", "Te 0.000 0.000 13.345", "Zn 4.237 2.446 14.277", "Te 4.237 2.446 16.917", "Zn 2.118 1.223 17.851", "Te 2.118 1.223 20.499", "Zn 4.237 2.446 21.434", "Te 4.237 2.446 24.072", "Zn 0.000 0.000 25.004", "Te 0.000 0.000 27.644", "Zn 2.118 1.223 28.576", "Te 2.118 1.223 31.216", "Zn 4.237 2.446 32.148", "Te 4.237 2.446 34.788", "Zn 0.000 0.000 35.720", "Te 0.000 0.000 38.360", "Zn 2.118 1.223 39.292", "Te 2.118 1.223 41.932", "Zn 4.237 2.446 42.864", "Te 4.237 2.446 45.505", "Zn 0.000 0.000 46.436", "Te 0.000 0.000 49.077", "Zn 2.118 1.223 50.008", "Te 2.118 1.223 52.648", "Zn 4.237 2.446 53.583", "Te 4.237 2.446 56.231", "Zn 2.118 1.223 57.166", "Te 2.118 1.223 59.804", "Zn 0.000 0.000 60.735", "Te 0.000 0.000 63.376", "Zn 4.237 2.446 64.307", "Te 4.237 2.446 66.948", "Zn 2.118 1.223 67.880", "Te 2.118 1.223 70.520"]}, "run_times": ["r²SCAN relaxation of the perfect crystal, in the DFT code (2 atoms): 9 s on 8 vCPUs (AMD EPYC).", "r²SCAN relaxation of a fault, with single points of it and of the perfect crystal, in the DFT code (40 atoms): 395 s on 16 vCPUs (Intel Xeon 6975P-C).", "HSE06 single points on r²SCAN's structures, in the DFT code (40 atoms): 1,002 s on 16 vCPUs (Intel Xeon 6975P-C).", "PBEsol search for the perfect crystal's volume, in the DFT code (2 atoms): 5 s on 8 vCPUs (AMD EPYC).", "PBEsol single points on r²SCAN's structures, in the DFT code (40 atoms): 194 s on 16 vCPUs (AMD EPYC 9755).", "LDA search for the perfect crystal's volume, in the DFT code (2 atoms): 3 s on 8 vCPUs (AMD EPYC).", "LDA single points on r²SCAN's structures, in the DFT code (40 atoms): 205 s on 16 vCPUs (Intel Xeon).", "TASK single points on r²SCAN's structures, in the DFT code (40 atoms): 370 s on 16 vCPUs (Intel Xeon)."]}